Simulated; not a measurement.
{"title": "A matched pair for the selective deposition of Ru: Ru(PhEt)(Et-chd), with pyridine as the inhibitor, on TiN(100) and on SiO₂", "precursor": "Ru(PhEt)(Et-chd) [(1-ethyl-1,4-cyclohexadiene)(ethylbenzene)ruthenium]", "inhibitor": "pyridine", "co-reactant": "H₂ [hydrogen]", "series": ["Selective deposition: each precursor, after pyridine, on two surfaces. The first is bare TiN(100), and the second is amorphous SiO₂ with 4.1 OH per nm²", "Selective deposition: Ru(PhEt)(Et-chd) [(1-ethyl-1,4-cyclohexadiene)(ethylbenzene)ruthenium], after each inhibitor, on two surfaces. The first is bare TiN(100), and the second is amorphous SiO₂ with 4.1 OH per nm²"], "method": "Plane-wave PAW DFT, on periodic slabs. Learned potentials quenched any glass and proposed the poses and paths, and r²SCAN+rVV10 refined the lowest, so it gives the structures, bond lengths and charges. The other functionals' energies are single points on those structures, with hybrids only where the slab has a gap. A lower pose or path may exist, and only a few sorts of first reaction were searched. On a layer those were up to three sorts at what is left of the surface, and one attack on the inhibitor.", "known_errors": "Such calculations failed our test of whether they predict a measured selectivity. A kinetic rule, which we fixed beforehand, turned their energies into a call of growth on one surface, on the other, or with no selectivity. It was right for 22 of 50 published cases (44%), where always saying “no selectivity” is right for 25. Of the 25 selective cases it got 6 and had 3 backwards, and it called 9 of the other 25 selective. Where all the functionals agreed it was right for 19 of 38. On 24 further cases it got 11, as does that same guess. This tests the slabs, the energies and that rule together, and says nothing of any one energy's accuracy. The simpler comparisons of rates that are given here weren't tested themselves, and neither they nor the methods' agreement should be read as a forecast of whether or where a film grows. Each surface is one small, ideal patch, which is taken to stay as it is. A rate is that of the most reactive site that was found, however scarce, so a face with few such sites can seem as reactive as one with many. Steps, grain boundaries, dirt, later reactions, the precursor's decomposition in the gas and the growth of nuclei are left out, so a ratio of first steps' rates isn't a film's selectivity. This method's transition states missed our check against measurements: r²SCAN+rVV10 put 18 of 19, mostly of small molecules on silicon and metals, lower against the gas than experiments do, and was off by 0.38 eV on average (76% of their mean size, or 3.7 decades in a rate at 250 °C), and rev-vdW-DF2 by 0.30 eV (59%). A second check judged r²SCAN+rVV10's mean errors by pass marks that we fixed beforehand. Its measurements are mostly of small molecules, and its desorptions mostly of weakly bound ones, near 200 K. The 55 free-energy barriers to desorption from metals were 22% off, mostly too high, which passes, but is no better than guessing one value for all (rev-vdW-DF2 was 30% off, mostly too low, and misses). Without Au and Ag r²SCAN+rVV10's error is 32%, which would miss. The 31 on bare oxides and graphite were 18% off, which passes (rev-vdW-DF2 was 29% off, and misses). The 20 prefactors of desorption were 1.5 decades off, mostly too high, which only just passes, but is no better than guessing one value for all. The 16 free-energy barriers to a first reaction on metals were 26% off, mostly too low, which misses (rev-vdW-DF2 was 26% off, mostly too low, and misses). The 14 free-energy barriers to a layer's decomposition on metals were 51% off, mostly too high, which misses, and is no better than guessing one value for all (rev-vdW-DF2 was 50% off, and misses). The worst was four times too high, in a perfect layer that left its fragments no free site, and 3 more layers gave no value. The 10 chances that a precursor reacts at a collision were 4.2 decades off, too high in 8, which misses, and is no better than guessing one value for all (rev-vdW-DF2 was 4.0 decades off, too high in 8, and misses). About half of those references are our estimates from the dose that saturates a face, whereas the calculation is for its best site. The 12 chances that H₂ or CH₄ reacts at a collision with a metal were 1.6 decades off, too high in 12, which passes (rev-vdW-DF2 was 1.0 decades off, too high in 10, and passes). The 43 full layers' densities were 27% off, which misses. On metals the outcome was right for 42 of 43 molecules that react on heating, and 18 of 27 that leave whole, which misses. Another 5 of its slowest cases hadn't ended. No rate was checked for a precursor of Mo, Ru or Hf, on a native oxide, or for any precursor on a layer. The SiO₂ slab isn't in its lowest form. The values here count from the slab as it was prepared, unless they say otherwise.", "definitions": "Energies are electronic ones, in eV, with no zero-point term. A binding energy, a top and a reaction energy count from the surface and the molecule apart, and are negative where they lie lower. A reaction's top is its highest saddle, or what stands in for one, and its products may lie higher still. Its barrier is that top above the whole molecule's bound state, as it's given. No barrier was searched between that state and the gas or a path's start, so the desorption barrier is taken as the binding's size. A reaction's values are those of the site where its path was followed, and its product may lie lower at another. A table of the fastest reaction's rates takes each method's own fastest at each temperature. But on a layer each reaction's way in from the gas was followed too, and gives the top where it's the harder step. A layer's loss counts from the intact layer, with any co-reactant apart. It's that of one of the better-held molecules, so a weaker one may go sooner, and the last ones later. A method that has no value for it is given r²SCAN+rVV10's in the fates. Those and the uptakes are a freshly dosed layer's, before any co-reactant. A star marks what is bound to the surface, and ·H a molecule or ligand that has taken up a hydrogen.", "rates": {"about": "Rates are by transition-state theory, from each named method's energies on r²SCAN+rVV10's structures, with a value for each temperature. The spread is the range of the methods' logarithms. rev-vdW-DF2 and optB88-vdW are close kin, so their agreement shows little. Gases are ideal, with their translation, rigid rotation, symmetry number and spin. Calculated vibrations are r²SCAN+rVV10's harmonic ones, of the whole molecule and of the surface's light atoms that it engages. A small imaginary one counts as real, and any under 50 cm⁻¹ is raised to that. Estimated vibrations come from a rule of ours, which turns a gas's rigid motions into soft vibrations and is fitted to calculated ones, so their prefactors are only typical ones. On 919 calculated states, most of them outside that fit, it misses the free energy's thermal part by 12% on average (about 13-fold in a rate at 280 °C), and by far more with bulky ligands, so it's shifted to match a like calculated state where there is one. For a bulky precursor that is bonded or reacting on an insulator's layer, that shift instead comes from fits of ours to how tightly its structure is held, made on about 4,000 calculated states. With each face left out in turn, they miss those states' thermal part by 5% on average (about threefold in a rate at 250 °C). They're less sure in the most crowded states, and at a top that is no saddle. On a conductor's layer the same fits are used, and are less sure, since they were made on insulators. They're corrected there by half of their mean miss on the clean face, for that precursor or else for others. Every site is taken to cover 0.2 nm², to match the calculated one, to ignore its neighbours and to trap each molecule that strikes it while it's empty. Desorption follows from that by detailed balance. “At once” marks a constant over kT/h, about 10¹³ s⁻¹, where this theory fails and no spread is given. A reaction's rate is how fast an unreacted site is converted for good, if that were its only reaction. A product can fall back until its by-product leaves, or until a further step uses it up, which is assumed to take a second. Only the time that a site spends unreacted is counted, so a rate can exceed that step's. A layer's group that leaves as a molecule counts as lost only once it's in the gas. An H atom that splits off an arriving molecule on a metal is assumed not to return. The rate includes the wait for a molecule, so it can't exceed the collisions, and methods that all reach that limit may still differ on the barrier. Tunnelling, other conformers and a weakly bound molecule's free gliding are left out, so the spread isn't the whole error. These are single steps on an ideal face, and not rates of growth.", "celsius": [150, 250, 350], "pressures_Pa": {"precursor": 10, "inhibitor": 100, "co-reactant": 100}}, "surfaces": {"TiN(100)": {"is": "bare TiN(100)", "work_function_eV": {"r²SCAN+rVV10": 2.79}}, "SiO₂": {"is": "amorphous SiO₂ with 4.1 OH per nm²", "note": "This is one patch of 1.5 nm² of one glass, whose sites differ from each other and from other patches'. It has strained small rings, and hollows about 5 Å deep.", "its_form_here": "These are the values of another form of the surface, 0.02 eV below the prepared one in r²SCAN+rVV10, to which it relaxed once a molecule was taken off.", "slab's_band_edges_from_the_vacuum_eV": {"r²SCAN+rVV10": {"highest_filled": -7.92, "lowest_empty": -1.73}, "HSE06-D3(BJ)": {"highest_filled": -8.86, "lowest_empty": -1.54}}}}, "precursor_on_the_clean_surfaces": {"TiN(100)": {"cell": "1.16 nm², 104 atoms before the gas, 3×3 k-points and 510 eV", "doubts": ["Some of these results are doubtful; see the notes after them."], "whole_molecule": {"shortest_distances_Å": {"its H to the face's Ti": 2.38}, "its_most_stretched_bond": "Ru–C, by 4%", "bader_charge_of_the_bound_molecule_e": -0.11, "binding_energy_eV": {"r²SCAN+rVV10": -1.24, "rev-vdW-DF2": -1.01, "optB88-vdW": -1.31, "spread": "0.30 eV (24%)"}, "vibrations": "calculated", "desorption": {"log10_prefactor_per_second_at_250_C": 18.2, "log10_rate_constant_per_second": {"r²SCAN+rVV10": [4.2, 6.9, 8.7], "rev-vdW-DF2": [7.0, 9.2, 10.6], "optB88-vdW": [3.4, 6.2, 8.1], "spread": [3.6, 3.0, 2.5]}}}, "fastest_reaction_by_r²SCAN+rVV10_at_250_C": {"equation": "Ru(PhEt)(Et-chd) → Ru(PhEt)* + Et-chd*", "doubts": ["Some of these results are doubtful; see the notes after them."], "sort": "scission of its Ru–Et-chd bond", "lengths_at_its_top_Å": {"Ru–C, parting": 2.12}, "bader_charge_of_the_gas's_atoms_at_its_end_e": -0.46, "reaction_energy_eV": {"r²SCAN+rVV10": -2.43, "rev-vdW-DF2": -2.07, "optB88-vdW": -2.49, "spread": "0.42 eV (17%)"}, "vibrations": "calculated", "log10_prefactor_per_second_at_250_C": 13.0, "notes_on_the_results": {"doubts": ["Another proposed path, which might be lower, came to nothing in DFT.", "Its saddle is very loose, or another motion's.", "On its path the molecule comes near its periodic image, so the values include that contact.", "Its reaction energy is that of a lower form of the product, to which no way was calculated."]}}, "other_reactions": [{"equation": "Ru(PhEt)(Et-chd) → Ru(Et-chd)* + PhEt*", "notes_on_the_results": {"doubts": ["No path was found."]}}], "notes_on_the_results": {"doubts": ["The bound molecule comes within 2.4 Å of its periodic image, so its energy includes that contact.", "The lowest pose, at -1.90 eV in r²SCAN+rVV10, has one of the molecule's own bonds open. It isn't taken as the bound molecule, as a reaction's path opens such a bond on its way. That can be easy, and a molecule that settles in that pose is held more firmly, and may face higher barriers, than is given.", "No result was reached for scission of its Ru–PhEt bond, which might be fast."]}}}, "inhibitor_on_the_clean_surfaces": {"TiN(100)": {"cell": "1.16 nm², 104 atoms before the gas, 3×3 k-points and 510 eV", "whole_molecule": {"shortest_distances_Å": {"its N to the face's Ti": 2.06, "its C to the face's Ti": 2.26}, "its_most_stretched_bond": "C–C, by 6%", "bader_charge_of_the_bound_molecule_e": -1.06, "binding_energy_eV": {"r²SCAN+rVV10": -1.34, "rev-vdW-DF2": -0.94, "optB88-vdW": -1.07, "spread": "0.40 eV (30%)"}, "vibrations": "calculated", "desorption": {"log10_prefactor_per_second_at_250_C": 18.2, "log10_rate_constant_per_second": {"r²SCAN+rVV10": [2.6, 5.6, 7.6], "rev-vdW-DF2": [7.4, 9.5, 10.9], "optB88-vdW": [5.8, 8.2, 9.8], "spread": [4.8, 3.9, 3.3]}}}, "fastest_reaction_by_r²SCAN+rVV10_at_250_C": {"equation": "pyridine → C₅H₄N* + H*, by C–H scission, on the face's metal atoms", "doubts": ["Some of these results are doubtful; see the notes after them."], "sort": "scission of one of its C–H bonds on the face's metal atoms", "lengths_at_its_top_Å": {"C–H, parting": 1.75}, "bader_charge_of_the_gas's_atoms_at_its_end_e": -1.12, "reaction_energy_eV": {"r²SCAN+rVV10": -0.69, "rev-vdW-DF2": -0.35, "optB88-vdW": -0.56, "spread": "0.34 eV (49%)"}, "vibrations": "calculated", "log10_prefactor_per_second_at_250_C": 14.2, "notes_on_the_results": {"doubts": ["By r²SCAN+rVV10 at 250 °C its H could return within a second, so its rate holds only if that H is carried off."]}}, "other_reactions": [{"equation": "pyridine → C₅H₄N* + H*, by C–H scission, with the H going to the face's N", "r²SCAN+rVV10": {"reaction_energy_eV": -0.17}, "notes_on_the_results": {"doubts": ["At 250 °C its product mostly falls back."]}}]}, "SiO₂": {"cell": "1.45 nm², 101 atoms before the gas, 1×1 k-points and 540 eV", "whole_molecule": {"shortest_distances_Å": {"its N to the face's H": 1.55}, "bader_charge_of_the_bound_molecule_e": 0.1, "binding_energy_eV": {"r²SCAN+rVV10": -1.17, "rev-vdW-DF2": -1.15, "optB88-vdW": -1.32, "HSE06-D3(BJ)": -1.28, "ωB97M-V": -1.12, "spread": "0.20 eV (17%)"}, "vibrations": "calculated", "desorption": {"log10_prefactor_per_second_at_250_C": 16.7, "log10_rate_constant_per_second": {"r²SCAN+rVV10": [3.8, 6.3, 7.9], "rev-vdW-DF2": [4.1, 6.5, 8.1], "optB88-vdW": [2.1, 4.9, 6.8], "HSE06-D3(BJ)": [2.5, 5.3, 7.1], "ωB97M-V": [4.4, 6.7, 8.3], "spread": [2.3, 1.8, 1.5]}}}, "reactions": "None was found, of the sorts that are searched."}}, "inhibitor_layers": {"TiN(100)": {"form": "a layer of C₅H₄N from pyridine, held by C–Ti and N–Ti bonds (pyridine → C₅H₄N* + ½ H₂)", "doubts": ["Some of these results are doubtful; see the notes after them."], "molecules_in_the_cell": 8, "molecules_per_nm2": 4.5, "height_Å": 5.4, "bonds_to_the_face": {"C–Ti": {"for_each_molecule": 1.0, "mean_Å": 2.22}, "N–Ti": {"for_each_molecule": 1.0, "mean_Å": 2.19}}, "share_of_the_face_hidden_from_above": 0.89, "widest_opening_from_above_Å": 1.6, "widest_opening_with_one_missing_Å": 2.1, "energy_of_adding_the_first_eV": {"r²SCAN+rVV10": -0.8, "rev-vdW-DF2": -0.61, "optB88-vdW": -0.74, "spread": "0.19 eV (24%)"}, "loss_by_H₂": {"equation": "C₅H₄N* + H₂ → pyridine + H*", "reaction_energy_with_the_by_product_in_the_gas_eV": {"r²SCAN+rVV10": 0.79, "rev-vdW-DF2": 0.69, "optB88-vdW": 0.88, "spread": "0.19 eV (24%)"}, "vibrations": "calculated", "log10_rate_per_molecule_per_second": {"r²SCAN+rVV10": [-2.2, -1.1, -0.3], "rev-vdW-DF2": [-2.5, -1.3, -0.6], "optB88-vdW": [-3.0, -1.7, -0.9], "spread": [0.8, 0.6, 0.6]}}, "notes_on_the_results": {"doubts": ["The program warned of the cell with 1 molecule (density in vacuum).", "The program warned of the cell with 2 molecules (density in vacuum).", "The program warned of the cell with 3 molecules (density in vacuum).", "The program warned of the cell with 4 molecules (density in vacuum).", "The program warned of the cell with 5 molecules (density in vacuum).", "The program warned of the cell with 6 molecules (density in vacuum).", "The program warned of the cell with 7 molecules (density in vacuum).", "The program warned of the cell with 8 molecules (density in vacuum).", "The program warned of the cell with 9 molecules (density in vacuum).", "The program warned of the layer with a hole (density in vacuum)."]}}, "SiO₂": {"form": "a layer of whole pyridine molecules (pyridine → pyridine*)", "doubts": ["Some of these results are doubtful; see the notes after them."], "molecules_in_the_cell": 3, "molecules_per_nm2": 2.1, "height_Å": 2.8, "hydrogen_bonds": {"the face's O–H to its N": {"for_each_molecule": 1.0, "mean_Å": 1.63}}, "share_of_the_face_hidden_from_above": 0.55, "widest_opening_from_above_Å": 5.6, "widest_opening_with_one_missing_Å": 5.7, "face's_protons_left_in_the_cell": {"O–H": 6}, "energy_of_adding_the_first_eV": {"r²SCAN+rVV10": -1.17, "rev-vdW-DF2": -1.15, "optB88-vdW": -1.32, "HSE06-D3(BJ)": -1.28, "ωB97M-V": -1.12, "spread": "0.20 eV (17%)"}, "notes_on_the_results": {"doubts": ["By r²SCAN+rVV10 this form wouldn't be taken up in 100 s at 100 Pa and then stay for a second, between 100 and 300 °C, so the layer may not form.", "The layer that we call full hides 55% of the face, not counting the face's own groups, and has an opening 5.6 Å wide. One more molecule can be added, and only our criterion on its energy stops the layer there."]}}}, "precursor_on_a_full_layer": {"TiN(100)": {"cell": "1.78 nm², with 240 atoms in the slab and its layer, 2×2 k-points and a cutoff of 510 eV", "not_searched": ["The clean face's reaction Ru(PhEt)(Et-chd) → Ru(Et-chd)* + PhEt* wasn't searched here."], "whole_molecule": {"shortest_distances_Å": {"its H to an inhibitor's C": 2.54}, "height_of_its_Ru_above_the_undisturbed_layer's_highest_heavy_atom_Å": 3.2, "bader_charge_of_the_bound_molecule_e": 0.01, "binding_energy_eV": {"r²SCAN+rVV10": -0.66, "rev-vdW-DF2": -0.53, "optB88-vdW": -0.79, "spread": "0.26 eV (39%)"}, "vibrations": "estimated", "desorption": {"log10_rate_constant_per_second": {"r²SCAN+rVV10": [12.6, "at once", "at once"], "rev-vdW-DF2": ["at once", "at once", "at once"], "optB88-vdW": [11.0, 12.5, "at once"]}}}}, "SiO₂": "It wasn't calculated, since this layer isn't shown to stay at any of these temperatures, by any of the methods."}, "precursor_on_a_layer_with_one_molecule_missing": {"TiN(100)": {"cell": "1.78 nm², with 230 atoms in the slab and its layer, 2×2 k-points and a cutoff of 510 eV", "not_searched": ["The clean face's reaction Ru(PhEt)(Et-chd) → Ru(Et-chd)* + PhEt* wasn't searched here."], "whole_molecule": {"shortest_distances_Å": {"its H to an inhibitor's H": 2.05}, "height_of_its_Ru_above_the_undisturbed_layer's_highest_heavy_atom_Å": 3.2, "bader_charge_of_the_bound_molecule_e": 0.01, "binding_energy_eV": {"r²SCAN+rVV10": -0.65, "rev-vdW-DF2": -0.55, "optB88-vdW": -0.8, "spread": "0.25 eV (38%)"}, "vibrations": "estimated", "desorption": {"log10_rate_constant_per_second": {"r²SCAN+rVV10": [12.7, "at once", "at once"], "rev-vdW-DF2": ["at once", "at once", "at once"], "optB88-vdW": [10.9, 12.5, "at once"]}}}}, "SiO₂": "It wasn't calculated, since this layer isn't shown to stay at any of these temperatures, by any of the methods."}, "comparison": {"about": "These are calculated steps on ideal slabs, and no forecast of whether or where a film grows, even where the methods agree. A rule that we built on such steps called 22 of 50 published cases of selective deposition rightly (44%), where always saying “no selectivity” gets 25. What follows comes from the same states as the rates above. The precursor's uptake is how often an empty site gains it for at least a second. Where the bound molecule stays that long, every collision is assumed to count, less any that a calculated saddle before that state turns back. Otherwise it's the collisions times the chance of its likeliest reaction that leaves its central atom there. It has a range where a product can fall back or carry that atom off, or where the whole molecule, if it ignored its neighbours, would fill most sites but leaves within a second, as the further step that uses that state up takes a second or no time. Where r²SCAN+rVV10 has a by-product leave within that second, its calculated exit is the further step, and gives no range. By our own criterion the inhibitor stays where a lone molecule takes the layer's form within 100 s at 100 Pa, and then can't return to the gas within a second. A form that loses an H to a metal, or an acidic one to a bare metallic nitride's N or a metal's adsorbed O (whose hop to the metal is assumed), stays instead unless it's over 0.2 eV uphill in free energy, with that H adsorbed or gone as H₂ at 0.1 Pa, and always where we lack the H's energy. The layer is then taken to be complete, unless heat removes one of its molecules, or takes one over the top of a scission on a metal (other than a β hydrogen's), within a second, which may only thin it, and the precursor then has no rate. Nor has it where a form that wouldn't last crosses such a top, or loses one of two fragments other than H, sooner than it returns to the gas. Otherwise, where no form stays the surface is taken to be clean, though a few molecules may still break there, and where only another form does, whose layer wasn't calculated, the precursor has no rate. A layer is full by our own cut-off on what a further molecule gains, and a missing molecule's site is as it was before the inhibitor came. Further bonds, cross-links and reactions of a molecule's leftover ligands are left out, and only a few sorts of loss were searched. A form that has given off a by-product is assumed not to return, though on a hydroxylated oxide it might, by taking a neighbouring OH's proton.", "the_inhibitor's_fate": {"TiN(100)": {"note": "These leave out its decomposition, which has no calculated rate.", "r²SCAN+rVV10": ["stays unless it decomposes", "stays unless it decomposes", "stays unless it decomposes"], "rev-vdW-DF2": ["stays unless it decomposes", "stays unless it decomposes", "stays but may not fill its layer"], "optB88-vdW": ["stays unless it decomposes", "stays unless it decomposes", "stays unless it decomposes"]}, "SiO₂": {"r²SCAN+rVV10": ["doesn't stay", "doesn't stay", "doesn't stay"], "rev-vdW-DF2": ["doesn't stay", "doesn't stay", "doesn't stay"], "optB88-vdW": ["doesn't stay", "doesn't stay", "doesn't stay"], "HSE06-D3(BJ)": ["doesn't stay", "doesn't stay", "doesn't stay"], "ωB97M-V": ["doesn't stay", "doesn't stay", "doesn't stay"]}}, "log10_of_the_precursor's_uptake_on_TiN(100)_over_that_on_SiO₂": {"without the inhibitor": {"r²SCAN+rVV10": ["-7.2 to -2.9", "-6.6 to 0.6", "-5.7 to 1.9"], "rev-vdW-DF2": ["-10.2 to -4.1", "-8.2 to -0.4", "-6.7 to 0.4"], "optB88-vdW": ["-4.9 to 0.9", "-5.7 to -1.1", "-5.6 to 0.3"], "spread": [5.3, 2.5, 1.6]}}, "at_250_C": {"the inhibitor": "By r²SCAN+rVV10, on TiN(100) the inhibitor stays unless it decomposes, and on SiO₂ it doesn't stay. On TiN(100) the layer's form lasts only if the H that it loses is carried off. On TiN(100) H₂ removes a better-held molecule of the layer in about 10^1 s (C₅H₄N* + H₂ → pyridine + H*, +0.8 eV). What that leaves can differ from the calculated gap. On TiN(100) no rate is given for the layer's loss by heat.", "without the inhibitor": "By r²SCAN+rVV10, on TiN(100) the precursor is taken up by reacting (Ru(PhEt)(Et-chd) → Ru(PhEt)* + Et-chd*), at about 10^-3 s⁻¹. On TiN(100) that reaction may have an easier way than the one that is given, so the rate may be too low. On TiN(100) a reaction whose path wasn't found could be faster. On SiO₂ the precursor is taken up by reacting (O–H* + Ru(PhEt)(Et-chd) → O–Ru(PhEt)(Et-chd·H)*), at very roughly 10^-3 s⁻¹, or at very roughly 10^4 s⁻¹ if that product, which can fall back, is used up at once. On SiO₂ the top is approximate, so the rate is rough. On SiO₂ part of that reaction's way has no calculated top, so the rate may be too high. On SiO₂ that reaction may have an easier way than the one that is given, so the rate may be too low. Its calculated uptake is left undecided between the two by r²SCAN+rVV10 and rev-vdW-DF2, but at least tenfold faster on SiO₂ by optB88-vdW."}}, "run_times": {"about": "Measured hours of all the calculations that this pair draws on, most of which other records share. A card is a GPU.", "programs": ["dft", "dft", "PET-MAD-S 1.6.0", "simple-dftd3 1.7"], "r²SCAN+rVV10": {"core_hours": 1572.73, "card_hours": 2.01}, "rev-vdW-DF2": {"core_hours": 126.28}, "optB88-vdW": {"core_hours": 149.67}, "HSE06-D3(BJ)": {"core_hours": 0.1, "card_hours": 0.17}, "ωB97M-V": {"core_hours": 0.21, "card_hours": 0.45}, "searches, and other runs": {"core_hours": 603.61, "card_hours": 0.26}}}